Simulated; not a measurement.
{"formula": "K2HgCl4·H2O", "space_group": "Pbam", "property": "orbital make-up of the electronic states", "method": {"name": "r²SCAN, with Löwdin's projections of the states", "program": "our DFT code", "known_error": "In our tests on 61 crystals, our DFT code and VASP agreed within 0.05 eV on a centre and 1 point on a share nine times in ten, but another choice of orbitals often changes a share by 10 to 60% of itself, and typically moves a centre by 0.1 eV, or by 0.3 for an early metal's d and 0.7 for a metal's p."}, "notes": ["Our DFT code projects the states on free atoms' orbitals, made orthogonal by Löwdin's method, and our own script averages over energy, so counts and shares are approximate.", "A shell's centre is the mean energy of the middle 80% of its filled states, over all its element's atoms, and its marks are the means around their 10% and 90% points. Its count includes its share of the bonds, so a formally empty shell has one too.", "What a shell has below the lowest energy that is counted, as in the 2s bands of N, O and F, is left out, so its count can be short.", "Energies are from the valence-band top, and states are counted down to −12 eV, or −17 for K 3p and Hg 5d. A shell may have gaps between its marks, so its centre is a mean and needn't be a level. Weight in a distant band can pull a mark far out, and the centre too.", "The shares of the highest filled and the lowest empty state are means over any states that are degenerate with them. Those within 0.3 eV can differ, since a flatter band nearby can outweigh that state.", "These states are calculated without spin–orbit coupling, which would split Hg 5d.", "The remaining notes are on the crystal's structure and ground state.", "The gap in r²SCAN is typically 20 to 30% too narrow, by our tests."], "caution": "Some of these results are doubtful; see the notes after them.", "values": {"filled_shells": {"K 3p": {"electrons_per_atom": 6.0, "centre_eV": -11.45, "lower_mark_eV": -11.7, "upper_mark_eV": -11.2}, "Hg 5d": {"electrons_per_atom": 9.9, "centre_eV": -5.15, "lower_mark_eV": -5.8, "upper_mark_eV": -3.5}, "O 2p": {"electrons_per_atom": 5.0, "centre_eV": -3.7, "lower_mark_eV": -7.3, "upper_mark_eV": -1.3}, "H 1s": {"electrons_per_atom": 0.4, "centre_eV": -6.71, "lower_mark_eV": -7.3, "upper_mark_eV": -3.5}, "Cl 3p": {"electrons_per_atom": 5.7, "centre_eV": -1.33, "lower_mark_eV": -3.2, "upper_mark_eV": -0.4}}, "shares_within_0.3_eV_of_the_valence_band_top_percent": {"Cl 3p": 85, "Hg 5d": 11, "O 2p": 1, "the rest": 2}, "shares_within_0.3_eV_of_the_conduction_band_bottom_percent": {"Cl 3p": 30, "Hg 5d": 2, "H 1s": 1, "the rest": 66}, "shares_of_the_highest_filled_state_percent": {"Cl 3p": 84, "Hg 5d": 12, "H 1s": 1, "the rest": 3}, "shares_of_the_lowest_empty_state_percent": {"Cl 3p": 27, "Hg 5d": 3, "H 1s": 1, "the rest": 69}}, "structure": {"cell": {"a": 8.25, "b": 11.718, "c": 8.847}, "sites": [["K", "4g", 0.0807, 0.3436, 0], ["K", "4h", 0.1028, 0.3068, 0.5], ["Hg", "4e", 0, 0, 0.2304], ["O", "4f", 0, 0.5, 0.2317], ["H", "8i", 0.0879, 0.5232, 0.2983], ["Cl", "4g", 0.2041, 0.0764, 0], ["Cl", "4h", 0.2494, 0.0602, 0.5], ["Cl", "8i", 0.1189, 0.8119, 0.2527]], "relaxed_in": "r²SCAN", "starting_structure": "a measured one from the Crystallography Open Database"}, "ground_state": {"method": "r²SCAN", "program": "our DFT code", "energy_above_hull_meV_per_atom": 0, "magnetic_order": "none"}, "notes_on_the_results": {"notes": ["The highest energy at which K 3p holds most of the states is −11.16 eV, and the next band begins 3.85 eV above that.", "The rest of the states lies in shells that aren't named, such as most elements' outer s, or in no orbital, as between the atoms. At the conduction-band bottom it is so large that the named shells are a poor description. Most metals' empty p shells aren't projected on, so their neighbours' counts and shares take in part of that weight."]}, "run_times": {"this_property": ["Our DFT code, r²SCAN single point with density of states (40 atoms, 3×3×3 k-mesh, 245-point k-mesh for the density of states): 86 s on 16 vCPUs (AMD EPYC)."]}}